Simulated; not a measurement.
{"formula": "Ac2H2SeS", "space_group": "P-3m1", "property": "spin–orbit splittings at the band edges", "method": {"name": "r²SCAN with spin–orbit coupling", "program": "dft", "known_error": "In our tests on 11 semiconductors with no atom heavier than tellurium, r²SCAN's split-off energies were typically 5% under the measured ones (in Carrier and Wei, arXiv:cond-mat/0403409), while its gaps are usually too narrow, and its spin splittings have had only one test against measurement (Sakano et al., arXiv:1205.3005)."}, "notes": ["The bands, and so the gap, were made self-consistent with spin–orbit coupling, with no atom moved.", "The crystal has an inversion, which with time reversal keeps every level twofold, so no band's spins are split.", "The remaining notes are on the crystal's structure and ground state.", "The gap in r²SCAN is typically 20 to 30% too narrow, by our tests."], "structure": {"cell": {"a": 4.267, "c": 8.074}, "sites": [["Ac", "2d", "1/3", "2/3", 0.2589], ["H", "2d", "1/3", "2/3", 0.7398], ["Se", "1a", 0, 0, 0], ["S", "1b", 0, 0, 0.5]], "relaxed_in": "r²SCAN", "starting_structure": "a calculated one from the Alexandria database"}, "values": {"r²SCAN_gap_without_the_coupling_eV": 2.91, "r²SCAN_gap_with_the_coupling_eV": 2.85, "valence_top_at": "M", "conduction_bottom_at": "Γ", "valence_spin_splitting_meV": 0, "valence_spin_splitting_coefficient_α_eV_Å": 0, "conduction_spin_splitting_meV": 0, "conduction_spin_splitting_coefficient_α_eV_Å": 0}, "ground_state": {"method": "r²SCAN", "program": "dft", "energy_above_hull_meV_per_atom": 1, "magnetic_order": "none"}, "notes_on_the_results": {"notes": ["Without the coupling, neither edge is a threefold level that lies clear of the other bands, so no split-off energy is given."]}, "run_times": {"this_property": ["r²SCAN+SOC single point with band energies (6 atoms, 81 k-points, with a search for the band edges over many further k-points): 43 s on 16 vCPUs (Intel Xeon)."]}}